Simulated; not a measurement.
{"formula": "ScNi2", "space_group": "Fd-3m", "property": "vacancy", "of": {"defect": "Ni vacancy", "charge": 0}, "method": {"name": "r²SCAN supercell, relaxed in a fixed cell", "program": "dft", "known_error": "In 25 pure metals the vacancy's energy was 0.3 eV from the measured one on average and up to 1.1 eV off; no alloy or metallic compound was checked, and of magnetic compounds only two oxides, whose O vacancies were 0.3 and 0.9 eV too high."}, "notes": ["It is in a supercell of 48 atoms that repeats every 9.7 Å.", "In the compound the chemical potential of Ni is at most its element's, and wherever it is lower, the vacancy costs less by as much."], "values": {"formation_energy_with_its_atom_put_in_its_element_eV": 2.28, "the_same_with_no_atom_moved_eV": 2.3, "element_as": "ferromagnetic fcc Ni (space group Fm-3m)", "change_of_net_moment_muB": 0.0}, "structure": {"origin_choice": 2, "cell": {"a": 6.848}, "sites": [["Sc", "8a", 0.125, 0.125, 0.125], ["Ni", "16d", 0.5, 0.5, 0.5]], "relaxed_in": "r²SCAN", "starting_structure": "a measured one from the Crystallography Open Database"}, "ground_state": {"method": "r²SCAN", "program": "dft", "energy_above_hull_meV_per_atom": 0, "magnetic_order": "none"}, "notes_on_the_results": {"notes": ["Relaxing moves the nearest atoms: 6 Ni by 0.02 Å inwards; 6 Sc by 0.01 Å outwards.", "A learned potential (PET-OMat) gave DFT its first guess, and found no other low minimum by pushing the atoms around this vacancy."]}, "run_times": {"this_property": ["The learned potential PET-OMat, relaxations of a supercell with a vacancy (47 atoms, 1 defect position): 30 s on 16 vCPUs (AMD EPYC).", "r²SCAN relaxation in a fixed cell, 2 runs (3×3×3 k-mesh, 4 steps): 18 s (47 atoms) and 22 s (48 atoms) on 16 vCPUs (AMD EPYC).", "r²SCAN single point, 3 runs (47 atoms): from 34 s (3×3×3 k-mesh, spin-polarised) to 50 s (6×6×6 k-mesh) on 16 vCPUs (AMD EPYC), summing to 2.1 min.", "r²SCAN single point, 3 runs: from 6 s (6 atoms, 6×6×6 k-mesh) to 36 s (47 atoms, 3×3×3 k-mesh) on 4 vCPUs (AMD EPYC), summing to 53 s.", "Together these used 56 vCPU-minutes.", "Its runs, timed or not, include those on the perfect crystal, but not any shared ones behind its element's energy."]}}